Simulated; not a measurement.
{"formula": "Sc2Rh4GaGe", "space_group": "P4/mmm", "property": "electric field gradients and quadrupole couplings", "method": {"name": "r²SCAN", "program": "dft", "known_error": "In our tests on 74 crystals, 83 quadrupole couplings of various elements lay typically 10% from the measured ones, and within 25% four times in five, though small ones can be far off."}, "notes": ["The gradients are for atoms at rest. Vzz is the tensor's principal value of largest size. A coupling is the size of eQVzz/h, for the isotope's tabulated quadrupole moment Q (Stone, IAEA, INDC(NDS)-0833, 2021). A site's number counts its element's sites in the structure's order."], "caution": "Some of these results are doubtful; see the notes after them.", "structure": {"cell": {"a": 4.397, "c": 6.129}, "sites": [["Sc", "1a", 0, 0, 0], ["Sc", "1d", 0.5, 0.5, 0.5], ["Rh", "4i", 0, 0.5, 0.2491], ["Ga", "1b", 0, 0, 0.5], ["Ge", "1c", 0.5, 0.5, 0]], "relaxed_in": "r²SCAN", "starting_structure": "a guess, made by putting other elements into another crystal's structure, and relaxing or resizing it with learned potentials"}, "values": {"sites": {"Sc1": {"Vzz_1e21_V_per_m2": -0.66, "asymmetry": 0.0, "isotope": "45Sc", "quadrupole_coupling_size_MHz": 3.53, "highest_NQR_line_MHz": 0.757}, "Sc2": {"Vzz_1e21_V_per_m2": 0.79, "asymmetry": 0.0, "isotope": "45Sc", "quadrupole_coupling_size_MHz": 4.19, "highest_NQR_line_MHz": 0.898}, "Rh": {"Vzz_1e21_V_per_m2": 0.9, "asymmetry": 0.5}, "Ga": {"Vzz_1e21_V_per_m2": -0.11, "asymmetry": 0.0, "Vzz_axis": "along c", "isotope": "69Ga", "quadrupole_coupling_size_MHz": 0.44, "highest_NQR_line_MHz": 0.22}, "Ge": {"Vzz_1e21_V_per_m2": 0.8, "asymmetry": 0.0, "isotope": "73Ge", "quadrupole_coupling_size_MHz": 3.78, "highest_NQR_line_MHz": 0.63}}}, "ground_state": {"method": "r²SCAN", "program": "dft", "energy_above_hull_meV_per_atom": 24, "magnetic_order": "none"}, "notes_on_the_results": {"notes": ["At Ga, a coarser mesh of k-points changes the gradient by 8%.", "By Löwdin's projections, Ga's p orbital along the axis of Vzz holds 0.82 electrons, and the two across it 0.82 each on average. These counts move charge from anions to cations, so they compare only between sites with like neighbours, and to about 0.03 electron. In our tests an imbalance of under 0.2 electron followed the gradient poorly.", "At Sc1, Sc2, Rh and Ge, a coarser mesh of k-points may change the gradient by up to a quarter, or by 0.04 × 10²¹ V/m² where it is small."]}, "run_times": {"this_property": ["r²SCAN single point with electric field gradients (8 atoms, 3,380 k-points): 13 s on 16 vCPUs (AMD EPYC).", "r²SCAN single point with electric field gradients (8 atoms, 1,600 k-points): 24 s on 4 vCPUs (AMD EPYC).", "r²SCAN single point (8 atoms, 720 k-points): 25 s on 4 vCPUs (AMD EPYC).", "Together these used 6.7 vCPU-minutes."]}}